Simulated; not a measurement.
{"formula": "LiUO2(PO4)·4H2O", "space_group": "P4/n", "property": "dielectric response", "method": {"name": "r²SCAN perturbation theory for the field, and r²SCAN+rVV10 finite displacements for the vibrations, at 0 K", "program": "dft", "known_error": "In our tests against measurements, in r²SCAN, electronic permittivities under 5, in transition metals' compounds, were typically 10% off (4 crystals), and static ones under 20 were 4% off (85, mostly measured at room temperature), but no tested crystal was molecular or hydrogen-bonded or had Pa or a heavier actinide."}, "notes": ["Harmonic stretches of bonds to H lie several per cent above the real ones.", "Any group that turns in the real crystal, and would add to the static permittivity, is held here in one orientation.", "The indices and the reflectance, at normal incidence, hold well below the gap and above the vibrations, and the polarisability is by Clausius and Mossotti's relation. A single permittivity is a mean over directions, and the single index and the reflectance follow from the mean electronic permittivity. The principal indices are listed lowest first, and the birefringence is their spread.", "Tensors have x along a and y in the plane of a and b, and a Born tensor is that of the atom at its site's listed position, with a row for each direction of the field. An element's sites are numbered in the structure's order.", "The listed frequencies are harmonic, at Γ and transverse, with each degenerate set given once. Stability away from Γ wasn't calculated.", "The values leave out spin–orbit coupling.", "The remaining notes are on the crystal's structure and ground state.", "Where empty 5f levels set the gap, that in r²SCAN+rVV10 can be far narrower than a hybrid functional's, and we haven't tested it against measurement.", "With spin–orbit coupling a gap in r²SCAN+rVV10 is usually too narrow, so it needn't be nearer the real one than the gap without."], "structure": {"origin_choice": 2, "cell": {"a": 6.874, "c": 8.987}, "sites": [["Li", "2a", 0.25, 0.75, 0], ["U", "2c", 0.25, 0.25, 0.3989], ["H", "8g", 0.0807, 0.1058, 0.8838], ["H", "8g", 0.0761, 0.8348, 0.2293], ["P", "2b", 0.25, 0.75, 0.5], ["O", "2c", 0.25, 0.25, 0.2003], ["O", "2c", 0.25, 0.25, 0.5973], ["O", "8g", 0.0308, 0.8063, 0.1284], ["O", "8g", 0.0798, 0.6924, 0.6021]], "relaxed_in": "r²SCAN+rVV10", "starting_structure": "a measured one from the Crystallography Open Database"}, "values": {"static_permittivity": 6.14, "electronic_permittivity": 2.59, "ionic_permittivity": 3.55, "refractive_index": 1.61, "principal_refractive_indices": [1.553, 1.636, 1.636], "birefringence": 0.083, "reflectance_below_the_gap": 0.054, "electronic_polarisability_Å3_per_formula_unit": 17.5, "static_permittivity_tensor": [[7.13, 0, 0], [0, 7.13, 0], [0, 0, 4.16]], "electronic_permittivity_tensor": [[2.68, 0, 0], [0, 2.68, 0], [0, 0, 2.41]], "born_charges_e": [{"site": "Li", "mean": 1.07, "tensor": [[0.97, 0.01, 0], [-0.01, 0.97, 0], [0, 0, 1.28]]}, {"site": "U", "mean": 4.79, "tensor": [[5.07, -0.25, 0], [0.25, 5.07, 0], [0, 0, 4.23]]}, {"site": "H1", "mean": 0.61, "tensor": [[0.86, -0.31, 0], [-0.3, 0.54, -0.06], [0, -0.04, 0.43]]}, {"site": "H2", "mean": 0.56, "tensor": [[0.51, 0.1, 0.33], [0.1, 0.34, 0.17], [0.26, 0.11, 0.83]]}, {"site": "P", "mean": 3.89, "tensor": [[4.48, 0.59, 0], [-0.59, 4.48, 0], [0, 0, 2.69]]}, {"site": "O1", "mean": -1.2, "tensor": [[-0.65, 0, 0], [0, -0.65, 0], [0, 0, -2.3]]}, {"site": "O2", "mean": -1.06, "tensor": [[-0.68, 0.03, 0], [-0.03, -0.68, 0], [0, 0, -1.81]]}, {"site": "O3", "mean": -1.11, "tensor": [[-1.19, -0.02, -0.16], [-0.04, -1.02, -0.06], [-0.08, -0.02, -1.11]]}, {"site": "O4", "mean": -1.94, "tensor": [[-3.4, -0.11, 0.64], [0.09, -1.23, 0.26], [0.36, 0.19, -1.18]]}], "infrared_active_frequencies_cm-1": [64, 105, 109, 151, 180, 186, 199, 229, 241, 243, 299, 386, 466, 472, 536, 552, 612, 693, 699, 743, 771, 826, 921, 996, 997, 1110, 1679, 1712, 3349, 3415, 3498, 3503], "permittivity_that_each_adds": [0.63, 0.05, 0.06, 0.04, 0.05, 0.19, 0.03, 0.5, 0.02, 0.56, 0.53, 0.0, 0.01, 0.03, 0.08, 0.01, 0.06, 0.01, 0.06, 0.05, 0.16, 0.0, 0.04, 0.0, 0.3, 0.03, 0.01, 0.01, 0.0, 0.04, 0.0, 0.02], "other_optical_frequencies_cm-1": [50, 69, 100, 106, 116, 125, 150, 169, 177, 177, 190, 194, 211, 229, 231, 240, 244, 251, 291, 299, 308, 397, 444, 460, 471, 494, 524, 542, 549, 557, 602, 633, 650, 657, 710, 711, 725, 727, 816, 844, 915, 982, 992, 1004, 1008, 1015, 1678, 1697, 1701, 1707, 3348, 3413, 3455, 3468, 3497, 3502, 3525, 3546], "highest_polar_longitudinal_frequency_cm-1": 3547}, "ground_state": {"method": "r²SCAN+rVV10", "program": "dft", "energy_above_hull_meV_per_atom": 0, "magnetic_order": "none"}, "notes_on_the_results": {"notes": ["Of the 3.55 that the ions add to the mean permittivity, 0.63 comes from the vibration at 64 cm⁻¹ (kinetic energy 70% O and 11% U), 0.56 from that at 243 cm⁻¹ (85% O and 15% U) and 0.53 from that at 299 cm⁻¹ (77% O, 11% P and 10% U). The polar vibrations' mean frequency, weighted by what each adds and taken over inverse squares, is 133 cm⁻¹.", "The lowest optical vibration's kinetic energy is 71% U and 24% O, and the highest one's 94% H.", "The structure's symmetry forbids piezoelectricity."]}, "run_times": {"this_property": ["r²SCAN+rVV10 finite-difference Γ-point phonons with their ground state (42 atoms, 36 k-points): 92 min on 16 vCPUs (AMD EPYC).", "r²SCAN DFPT permittivity and Born charges with their ground state (42 atoms, 36 k-points): 2.5 min on 16 vCPUs (AMD EPYC).", "Together these used 25 vCPU-hours."]}}